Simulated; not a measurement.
{"formula": "C4H7AsO2S2", "space_group": "Fdd2", "property": "band gap", "method": {"name": "HSE06, without phonons or spin–orbit coupling, but for the values that name the coupling", "program": "dft", "known_error": "In our tests on crystals of molecules or rare-gas atoms, HSE06's gap was 2 to 4.6 eV narrower than our G₀W₀'s and 3.8 narrower than one measured band gap, though 0.3 above one edge of absorption."}, "notes": ["HSE06's band edges were sought on its k-mesh, at points where the ground state's bands lie at or near their edges, and where its own levels pointed to a narrower gap. So a place that symmetry doesn't fix is usually taken from those bands, and is only rough.", "Coordinates of k are in the reciprocal axes of the conventional cell."], "values": {"band_gap_eV": 4.36, "gap_type": "indirect, but nearly direct", "valence_top_at": "Γ", "conduction_bottom_at": "near k = (0, 0, 0.31)", "least_direct_gap_eV": 4.39, "least_direct_gap_at": "near k = (0, 0, 0.25)", "band_gap_with_spin_orbit_eV": 4.35}, "structure": {"cell": {"a": 12.584, "b": 32.722, "c": 6.479}, "sites": [["C", "16b", 0.0008, 0.0594, 0], ["C", "16b", 0.0178, 0.2769, 0.3333], ["C", "16b", 0.081, 0.0794, 0.1445], ["C", "16b", 0.085, 0.3007, 0.4872], ["H", "16b", 0.0232, 0.1578, 0.0528], ["H", "16b", 0.0212, 0.471, 0.5547], ["H", "16b", 0.038, 0.2427, 0.9159], ["H", "16b", 0.0373, 0.0923, 0.2756], ["H", "16b", 0.0709, 0.4221, 0.4911], ["H", "16b", 0.0676, 0.2573, 0.237], ["H", "16b", 0.1284, 0.2781, 0.5797], ["As", "16b", 0.0642, 0.3509, 0.0401], ["O", "16b", 0.0205, 0.3226, 0.6286], ["O", "16b", 0.1219, 0.3635, 0.2913], ["S", "16b", 0.054, 0.0548, 0.7384], ["S", "16b", 0.0641, 0.191, 0.6676]], "relaxed_in": "r²SCAN+rVV10", "starting_structure": "a measured one from the Crystallography Open Database"}, "ground_state": {"method": "r²SCAN+rVV10", "program": "dft", "energy_above_hull_meV_per_atom": 159, "band_gap_eV": 3.55, "magnetic_order": "none"}, "notes_on_the_results": {"notes": ["The gap with spin–orbit coupling is HSE06's, less the 0.01 eV that the coupling takes from the gap in r²SCAN on this structure."]}, "run_times": {"this_property": ["HSE06 single point with band energies (64 atoms, 9 k-points, bands at 6 k-points): 79 s on 16 vCPUs (AMD EPYC).", "r²SCAN single point (64 atoms, 15 k-points): 34 s on 4 vCPUs (Intel Xeon).", "r²SCAN single point (64 atoms, 72 k-points): 27 s on 16 vCPUs (AMD EPYC).", "r²SCAN single point with band energies, 3 runs (64 atoms, 15 k-points): from 11 s (bands at 7 k-points) to 28 s (bands at 32 k-points) on 16 vCPUs (AMD EPYC), summing to 59 s.", "r²SCAN+SOC single point with band energies (64 atoms, 15 k-points, with a search for the band edges over many further k-points): 5.5 min on 16 vCPUs (Intel Xeon).", "Together these used 2.2 vCPU-hours.", "Of these, the runs added for a study of the band edges with spin–orbit coupling (methods run: r²SCAN, r²SCAN+SOC) used 1.9 vCPU-hours.", "A calculation may also rest on runs that weren't added for it."]}}